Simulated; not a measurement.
{"formula": "Zn2MnTa2O8", "space_group": "C2/c", "property": "magnetocrystalline anisotropy and orbital moments", "method": {"name": "r²SCAN with spin–orbit coupling, in the projected form, by second variation", "program": "dft", "known_error": "On insulators with first-row d³ or high-spin d⁵ ions in our tests, it missed the measured anisotropy by up to 0.35 meV per magnetic atom. On eight of those in the DFT code, second variation missed by up to 0.13 meV, which was half of that crystal's measured value, and gave the wrong sign for one with a tiny anisotropy. r²SCAN has no unique form for spins that can tilt. On 60 random magnets with small cells, in the DFT code but with older PAW data and coarser k-meshes, the spin–orbit part in its multicollinear form, which we trust less, differed from the projected form's by a median of 21%, and had the other sign for 6. In the projected form, second variation came within 10% of self-consistent runs for 56 of the 58 of those that had both."}, "notes": ["Spin–orbit coupling is added to the collinear state by second variation. In r²SCAN the spin moments within atomic spheres are Mn ±4.20 μB. This calculation leaves out the U, so its moments and gap differ from the ground state's. Without spin–orbit coupling, and on a rough k-mesh, the gap is about 2.8 eV.", "With so heavy an element, second variation can be a third off a self-consistent result.", "The anisotropy is for 0 K, and includes the dipolar energy.", "The remaining notes are on the crystal's structure and ground state.", "In our tests on oxides of divalent Mn or Ni, the gap in r²SCAN with a U was mostly too narrow, by up to 1.8 eV.", "r²SCAN+U can choose the wrong magnetic order, or give one to a crystal that really has none."], "caution": "Some of these results are doubtful; see the notes after them.", "values": {"anisotropy_constant_MJ_per_m3": 0.02, "anisotropy_energy_meV_per_magnetic_atom": 0.019, "easy_axis": "b", "hard_axis": "[−0.34 0 1]", "direction_is_clear_of_the_known_error": false}, "structure": {"cell": {"a": 19.35, "b": 5.911, "c": 5.243, "beta": 90.22}, "sites": [["Zn", "8f", 0.22, 0.1522, 0.2341], ["Mn", "4e", 0, 0.156, 0.25], ["Ta", "8f", 0.1173, 0.3404, 0.7339], ["O", "8f", 0.0609, 0.1254, 0.5935], ["O", "8f", 0.0718, 0.3908, 0.0656], ["O", "8f", 0.1805, 0.396, 0.4354], ["O", "8f", 0.1941, 0.1466, 0.8649]], "relaxed_in": "r²SCAN+U (U = 1.7 eV on Mn)", "starting_structure": "a measured one from the Crystallography Open Database"}, "ground_state": {"method": "r²SCAN+U", "program": "dft", "energy_above_hull_meV_per_atom": 8, "magnetic_order": "antiferromagnetic"}, "notes_on_the_results": {"notes": ["In the calculated order, spins are opposed in all of the Mn–Mn pairs at 3.21 Å. The real crystal's pattern can be another.", "The easiest direction comes out as b. Spins along [0.22 0 1] cost 0.0190 meV per magnetic atom more, and along [−0.34 0 1], the hardest, 0.2445. The barrier between the first two is K = 0.0203 MJ/m³. K is less than semilocal functionals usually miss by in an insulator, so which direction is easier isn't settled.", "In meV per magnetic atom, the energy along [0.22 0 1] less that along b is made of +0.0246 from spin–orbit coupling in second variation and −0.0056 from the dipolar fields between the atoms (without a sample's shape). Half the change in each element's spin–orbit energy is Zn +0.0002, Mn +0.0117, Ta +0.0102, O +0.0011. That splits what two elements cause together equally between them, and would add up to the first part if second order were exact.", "Orbital moments projected on orthogonalised (Löwdin) atomic orbitals are all under 0.002 μB.", "The dipolar part is summed over the spin density of the run without spin–orbit coupling. It leaves out each atom's field on itself, taking an atom to be all the points that lie nearest to it. With touching spheres as the atoms, it would be −0.0025 meV per magnetic atom, in place of −0.0056.", "In its projected form, r²SCAN sees the spin density only along the direction that is being tested, so a tilt of the spins away from that direction has no exchange field.", "The finest k-mesh has 288 points, with a smearing of 0.05 eV. The directions are compared by their free energies at that smearing. The PAW data and the cutoff, of 594 eV, are the defaults of the DFT code."]}, "run_times": {"this_property": ["r²SCAN single point (26 atoms, 36 k-points, spin-polarised): 35 s on 4 vCPUs (Intel Xeon).", "NumPy and SciPy, dipolar sum over the spin density: 21 s on 4 vCPUs (Intel Xeon).", "r²SCAN single point with force-theorem magnetic anisotropy, continued from the converged state, 2 runs (26 atoms, 36 k-points, spin-polarised): 1.8 min and 6.6 min (288-point k-mesh for the non-self-consistent bands) on 4 vCPUs (Intel Xeon).", "Together these used 37 vCPU-minutes."]}}